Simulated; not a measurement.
{"formula": "MgCuAuGa", "space_group": "F-43m", "property": "Mössbauer parameters", "of": {"nucleus": "197Au"}, "method": {"name": "r²SCAN", "program": "dft", "known_error": "In our tests on ten salts, and no alloy, its splittings missed the measured ones by 0.4 mm/s on average, and by as much where they were small."}, "notes": ["The parameters are for atoms at rest. They are calculated with harder PAW data than usual. Velocities are for the γ ray of 77.3 keV.", "The line was fitted to shifts from −1.47 to +2.45 mm/s, so one outside that range may be further off.", "The values leave out spin–orbit coupling."], "structure": {"cell": {"a": 6.269}, "sites": [["Mg", "4a", 0, 0, 0], ["Cu", "4c", 0.25, 0.25, 0.25], ["Au", "4d", 0.75, 0.75, 0.75], ["Ga", "4b", 0.5, 0.5, 0.5]], "relaxed_in": "r²SCAN", "starting_structure": "a calculated one from the Open Quantum Materials Database"}, "values": {"sites": {"Au": {"isomer_shift_mm_per_s": null, "quadrupole_splitting_mm_per_s": 0}}}, "ground_state": {"method": "r²SCAN", "program": "dft", "energy_above_hull_meV_per_atom": 117, "magnetic_order": "none"}, "notes_on_the_results": {"notes": ["At Au the isomer shift comes out as +3.60 mm/s.", "By Löwdin's projections, Au's d orbitals hold 9.69 electrons. These counts move charge from anions to cations, so they compare only between sites with like neighbours, and to about 0.03 electron.", "The isomer shift is against a source in Pt, from the density at the nucleus by a straight line that is fitted to the measured shifts of 12 sites. It misses those by nearly a fifth of their range, so the shift isn't given as a value."]}, "run_times": {"this_property": ["r²SCAN single point with electric field gradients, 2 runs (4 atoms, 800 eV cutoff): 34 s (19×19×19 k-mesh) and 68 s (25×25×25 k-mesh) on 4 vCPUs (AMD EPYC).", "r²SCAN single point (4 atoms, 15×15×15 k-mesh): 14 s on 4 vCPUs (AMD EPYC).", "Together these used 7.7 vCPU-minutes."]}}